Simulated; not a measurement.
{"formula": "Cu2CdSiSe4", "space_group": "I-42m", "property": "infrared spectrum", "method": {"name": "r²SCAN, from the harmonic vibrations at Γ and the Born charges", "program": "dft", "known_error": "In our tests of r²SCAN on 200 measured infrared and Raman lines of 41 crystals, half of the frequencies were within 1.6% and nine in ten within 7%, soft ones worst, but no intensity was compared with a measurement."}, "notes": ["By symmetry, the optical modes are 2A1 + 2B1, seen in Raman spectra alone; 4B2 + 6E, seen in both Raman and infrared spectra; and A2, seen in neither.", "Only a few kinds of bond are examined in naming a mode's motion, so it may also stretch others.", "The lines are at their harmonic, transverse frequencies. Stability away from Γ wasn't calculated. Intensities are areas, averaged over directions and for a mole of the formula as it's written. A relative one has the largest as 100, and is null where symmetry forbids the line. Brackets give the direction of the field that is absorbed. Only the main shares of the kinetic energy are given.", "The remaining notes are on the crystal's structure and ground state.", "r²SCAN puts Cu's and Ag's filled d levels too high, so such a compound's gap is typically 0.6 to 1.1 eV too narrow, and can close."], "structure": {"cell": {"a": 5.733, "c": 10.897}, "sites": [["Cu", "4d", 0, 0.5, 0.25], ["Cd", "2a", 0, 0, 0], ["Si", "2b", 0, 0, 0.5], ["Se", "8i", 0.2229, 0.2229, 0.3687]], "relaxed_in": "r²SCAN", "starting_structure": "a calculated one from the Alexandria database"}, "values": {"infrared_active_lines": 10, "strongest_line_cm-1": 375, "its_intensity_km_per_mol": 675, "total_intensity_km_per_mol": 1477, "highest_polar_longitudinal_frequency_cm-1": 421, "lines": [{"frequency_cm-1": 47, "symmetry": "E (⊥ c)", "relative_intensity": 1, "raman_active": true, "kinetic_energy": "Cd 38%, Se 35%, Cu 28%"}, {"frequency_cm-1": 65, "symmetry": "B1", "relative_intensity": null, "raman_active": true, "kinetic_energy": "Cu 78%, Se 22%"}, {"frequency_cm-1": 75, "symmetry": "B2 (∥ c)", "relative_intensity": 0, "raman_active": true, "kinetic_energy": "Cd 63%, Se 24%"}, {"frequency_cm-1": 98, "symmetry": "E (⊥ c)", "relative_intensity": 1, "raman_active": true, "kinetic_energy": "Cu 60%, Se 33%"}, {"frequency_cm-1": 141, "symmetry": "B2 (∥ c)", "relative_intensity": 9, "raman_active": true, "kinetic_energy": "Cu 71%, Se 27%", "motion": "stretches Cu–Se"}, {"frequency_cm-1": 149, "symmetry": "E (⊥ c)", "relative_intensity": 31, "raman_active": true, "kinetic_energy": "Cu 37%, Se 31%, Cd 29%"}, {"frequency_cm-1": 171, "symmetry": "A2", "relative_intensity": null, "raman_active": false, "kinetic_energy": "Se 100%", "motion": "stretches Cu–Se"}, {"frequency_cm-1": 177, "symmetry": "A1", "relative_intensity": null, "raman_active": true, "kinetic_energy": "Se 100%"}, {"frequency_cm-1": 182, "symmetry": "E (⊥ c)", "relative_intensity": 11, "raman_active": true, "kinetic_energy": "Se 66%, Cu 20%", "motion": "stretches Cu–Se"}, {"frequency_cm-1": 193, "symmetry": "E (⊥ c)", "relative_intensity": 7, "raman_active": true, "kinetic_energy": "Se 64%, Cu 34%", "motion": "stretches Cu–Se"}, {"frequency_cm-1": 199, "symmetry": "B2 (∥ c)", "relative_intensity": 5, "raman_active": true, "kinetic_energy": "Se 81%, Cd 18%"}, {"frequency_cm-1": 201, "symmetry": "B1", "relative_intensity": null, "raman_active": true, "kinetic_energy": "Se 78%, Cu 22%", "motion": "stretches Cu–Se"}, {"frequency_cm-1": 213, "symmetry": "A1", "relative_intensity": null, "raman_active": true, "kinetic_energy": "Se 100%"}, {"frequency_cm-1": 375, "symmetry": "E (⊥ c)", "relative_intensity": 100, "raman_active": true, "kinetic_energy": "Si 83%, Se 17%", "motion": "stretches Si–Se"}, {"frequency_cm-1": 406, "symmetry": "B2 (∥ c)", "relative_intensity": 53, "raman_active": true, "kinetic_energy": "Si 85%", "motion": "stretches Si–Se"}]}, "ground_state": {"method": "r²SCAN", "program": "dft", "energy_above_hull_meV_per_atom": 0, "magnetic_order": "none"}, "notes_on_the_results": {"notes": ["The Born charges, as means over directions and each element's atoms, are 0.94 for Cu, 2.40 for Cd, 2.66 for Si and −1.73 for Se. A line's dipole needn't follow from the mean Born charges, since their principal values run from 1.83 to 2.68 for Cd and from −2.59 to −1.08 for Se."]}, "run_times": {"this_property": ["r²SCAN DFPT Γ-point phonons, permittivity and Born charges with their ground state (8 atoms, 200 k-points, further k-points of its own for the field's response): 71 s on 16 vCPUs (AMD EPYC)."]}}